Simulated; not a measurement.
{"formula": "Hf2Cr3Mn", "space_group": "C2/m", "property": "orbital make-up of the electronic states", "method": {"name": "r²SCAN, with Löwdin's projections of the states", "program": "our DFT code", "known_error": "In our tests on 61 crystals, our DFT code and VASP agreed within 0.05 eV on a centre and 1 point on a share nine times in ten, but another choice of orbitals often changes a share by 10 to 60% of itself, and typically moves a centre by 0.1 eV, or by 0.3 for an early metal's d and 0.7 for a metal's p."}, "notes": ["Our DFT code projects the states on free atoms' orbitals, made orthogonal by Löwdin's method, and our own script averages over energy, so counts and shares are approximate.", "A shell's centre is the mean energy of the middle 80% of its filled states, over all its element's atoms, and its marks are the means around their 10% and 90% points. Its count includes its share of the bonds, so a formally empty shell has one too.", "Energies are from the Fermi level, and states are counted down to −12 eV, or −17 for Hf 5d and Cr 3d. A shell may have gaps between its marks, so its centre is a mean and needn't be a level. Weight in a distant band can pull a mark far out, and the centre too.", "Densities of states are of both spins, and are converged to about 5%, except beside narrow peaks and in dips. Those at the Fermi level are averaged over about 0.1 eV, so beside a steep edge they take in its tail.", "The rest of the states lies in shells that aren't named, such as most elements' outer s, or in no orbital, as between the atoms. Most metals' empty p shells aren't projected on, so their neighbours' counts and shares take in part of that weight.", "These states are calculated without spin–orbit coupling, which would split Hf 5d.", "The remaining notes are on the crystal's structure and ground state.", "r²SCAN puts the magnetic metals Cr, Fe and Co too low in energy beside many of their compounds, so one that has been made can seem unstable, most of all where that element is among its competing phases.", "A non-collinear magnetic order, of which none was calculated, may be lower.", "r²SCAN can give a metal moments that are too large, or that the real one lacks, and can choose the wrong order."], "structure": {"cell": {"a": 8.68, "b": 5.278, "c": 5.245, "beta": 127.17}, "sites": [["Hf", "4i", 0.3747, 0, 0.6243], ["Cr", "2a", 0, 0, 0], ["Cr", "4e", 0.25, 0.25, 0], ["Mn", "2c", 0, 0, 0.5]], "relaxed_in": "r²SCAN", "starting_structure": "a calculated one from the Alexandria database"}, "values": {"filled_shells": {"Hf 5d": {"electrons_per_atom": 3.1, "centre_eV": -1.83, "lower_mark_eV": -3.9, "upper_mark_eV": -0.4}, "Cr 3d": {"electrons_per_atom": 5.1, "centre_eV": -1.94, "lower_mark_eV": -3.5, "upper_mark_eV": -0.6}, "Mn 3d": {"electrons_per_atom": 5.7, "centre_eV": -2.55, "lower_mark_eV": -3.7, "upper_mark_eV": -0.8}}, "states_at_the_fermi_level_per_eV_per_atom": 0.68, "mean_states_per_eV_per_atom_in_ranges_from_the_fermi_level": {"−1.5 to 0 eV": 1.18, "−0.3 to 0 eV": 0.7, "0 to 0.3 eV": 0.76, "0 to 1.5 eV": 0.98}, "shares_at_the_fermi_level_percent": {"Cr 3d": 41, "Hf 5d": 29, "Mn 3d": 16, "the rest": 14}, "states_at_the_fermi_level_per_eV_per_atom_of_its_element": {"Hf 5d": 0.59, "Cr 3d": 0.57, "Mn 3d": 0.65}}, "ground_state": {"method": "r²SCAN", "program": "our DFT code", "energy_above_hull_meV_per_atom": 61, "magnetic_order": "ferrimagnetic"}, "notes_on_the_results": {"notes": ["Within 1.5 eV of the Fermi level the density of states, per eV and atom and averaged over about 0.1 eV, is highest (1.56) at +1.15 eV. Within 1.5 eV of the Fermi level it is lowest (0.59) at +0.60 eV.", "The remaining notes are on the crystal's structure and ground state.", "The crystal's relaxation began in space group R-3m with 6 atoms in the primitive cell, and didn't keep that symmetry."]}, "run_times": {"this_property": ["Our DFT code, r²SCAN single point with density of states (6 atoms, 10×10×10 k-mesh, 18×18×18 k-mesh for the density of states, spin-polarised): 1.8 min on 16 vCPUs (AMD EPYC)."]}}